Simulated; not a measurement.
{"material": "P6/mmm TiB₂(0001) on P4₂/mnm MoO₂(100)", "family": "joints between two conductors", "design": {"substrate": "MoO2 P4_2/mnm", "film": "TiB2", "fit": 1}, "method": "One abrupt interface between two stoichiometric slabs in vacuum, at 0 K, with the film strained to the substrate. Indices are on the axes of each space group's standard setting. Each crystal was relaxed beforehand in r²SCAN+rVV10 in VASP. The learned potential PET-MAD ranked its faces and endings, and with D3 chose the arrangement, and but for magnetic metals and some other magnets set the film's thinning and inner displacements and each slab's far face, which DFT holds as they are. r²SCAN+rVV10 in our DFT code (PAW, 480 eV, dipole correction) relaxed up to 6 Å on each side of the interface, and the same atoms of each slab alone, for up to three pairs of endings. The values are those of the pair with the highest work of separation less the cost of its two cuts, which is the potential's less what the bare slabs gain in DFT.", "check_against_measurements": {"summary": "The works were compared with published values for 30 pairs. The 6 pairs of solid elements, whose values rest on estimated surface energies, were 0.27 J/m² off (root mean square), but the 24 of a metal on a carbide, nitride or boride, mostly measured as liquid drops and then raised by 28% (the median by which the solid metals' calculated surface energies exceed their liquids' measured surface tensions), were 1.3 J/m² too high on average, and their differences hardly beat predicting none (1.15 against 1.26 J/m²). The work functions of 41 faces, nearly all of elements, were 0.31 eV off, and 0.11 eV too low on average. Works between other compounds, and the distance, are unchecked. About a fifth of the library was added after this comparison: most of its magnets, ordered alloys and semimetals, every crystal of over 24 atoms, and those with Pr, Nd or a noble gas.", "properties": {"work of separation": {"bar": "missed, with an error in a change of 1.18 J/m², against a bar of 0.45 and 1.44 for predicting no change", "least_change_taken_as_resolved": "1.45 J/m²"}, "contact potential": {"bar": "missed, with an error in a change of 0.41 eV, against a bar of 0.30 and 0.82 for predicting no change", "least_change_taken_as_resolved": "0.45 eV"}}}, "warnings": ["MoO₂ is taken to have no magnetic order, and so has no spin here, whether or not r²SCAN would give it a moment.", "Nothing tests how far the two crystals would react in time, or whether this interface could be grown. Other faces, endings or oxygen contents can give very different values."], "caution": "Some of these results are doubtful; see the notes after them.", "substrate": {"formula": "MoO2", "space_group": "P4_2/mnm", "lattice_lengths_A": [4.912, 4.912, 2.706], "face": "(100)", "cells_in_the_ending": 1, "outer_planes_before_relaxing": "O, Mo at 1.1 Å, O at 2.1 Å, O at 2.5 Å", "on_the_relaxed_bare_face": "each element's outermost atom lies at a depth of 0.0 Å for O and 1.3 Å for Mo", "bare_work_function_eV": 6.28}, "film": {"formula": "TiB2", "space_group": "P6/mmm", "lattice_lengths_A": [3.026, 3.026, 3.219], "face": "(0001)", "cells_in_the_ending": 1, "outer_planes_before_relaxing": "Ti, B₂ at 1.6 Å", "on_the_relaxed_bare_face": "each element's outermost atom lies at a depth of 0.0 Å for Ti and 1.5 Å for B", "note": "The lattice lengths are the unstrained crystal's, and the bare levels the strained film's.", "bare_work_function_eV": 4.87}, "fit": "10 cells of TiB₂(0001) on 6 of MoO₂(100), with [1-100] along [001], in 79.7 Å² and 210 atoms; the film is strained by +3.2% and −2.6% in the plane and +0.1% along its normal", "values": {"work_of_separation_J_per_m2": 4.65, "shortest_distance_across_A": 1.94, "contact_potential_eV": -1.41}, "standard_errors": {}, "definitions": {"work_of_separation_J_per_m2": "The energy to part the interface into two relaxed slabs, with the film still strained.", "shortest_distance_across_A": "The shortest distance between an atom of the substrate and one of the film.", "contact_potential_eV": "The film's work function less the substrate's, on the bare faces that join."}, "search": ["the learned potential PET-MAD, with D3's dispersion, relaxed 32 placings of 2 pairs of endings, and has a work of separation of 4.97 J/m² for this one", "MoO₂ ends, before relaxing and in one cell of its face, in O, Mo at 1.1 Å, O at 2.1 Å, O at 2.5 Å", "TiB₂ ends, before relaxing and in one cell of its face, in Ti, B₂ at 1.6 Å"], "other_endings": [], "bonding": "shortest distance across 1.94 Å (Ti–O, the film's atom first); contacts within 1.17 times their covalent radii and 0.7 Å of both atoms' shortest: Ti–O 22.6 per nm² at 1.94–2.18 Å, Ti–Mo 3.8 per nm² at 2.61–2.68 Å", "structure": {"cell_A": [[5.411, 0.0, 0.0], [0.0, 14.736, 0.0], [0.0, 0.0, 38.4]], "symbols": "O Mo O O Mo O O Mo O O Mo O O Mo O O Mo O O Mo O O Mo O O Mo O O Mo O O Mo O O Mo O O Mo O O Mo O O Mo O O Mo O O Mo O O Mo O O Mo O O Mo O O Mo O O Mo O O Mo O O Mo O O Mo O O Mo O O Mo O O Mo O O Mo O O Mo O B B Ti B B Ti B B Ti B B Ti B B Ti B B Ti B B Ti B B Ti B B Ti B B Ti B B Ti B B Ti B B Ti B B Ti B B Ti B B Ti B B Ti B B Ti B B Ti B B Ti B B Ti B B Ti B B Ti B B Ti B B Ti B B Ti B B Ti B B Ti B B Ti B B Ti B B Ti B B Ti B B Ti B B Ti B B Ti B B Ti B B Ti B B Ti B B Ti B B Ti", "substrate_atoms": 90, "positions_from_the_learned_potential_A": [[1.35, 0.17, 6.94], [5.41, 0.02, 8.28], [1.35, 3.78, 9.15], [0.0, 1.4, 9.52], [1.35, 2.44, 10.69], [5.41, 3.53, 11.7], [1.35, 1.07, 12.02], [0.0, 0.0, 13.11], [1.35, 3.85, 14.16], [0.0, 1.43, 14.52], [1.49, 2.45, 15.49], [5.4, 3.32, 16.65], [1.42, 1.1, 16.93], [5.4, 0.07, 17.98], [2.39, 3.15, 19.18], [1.35, 5.08, 6.94], [5.41, 4.93, 8.28], [1.35, 8.69, 9.15], [0.0, 6.31, 9.52], [1.35, 7.35, 10.69], [5.41, 8.44, 11.7], [1.35, 5.98, 12.02], [0.0, 4.91, 13.11], [1.37, 8.76, 14.19], [0.0, 6.37, 14.55], [1.5, 7.4, 15.57], [0.02, 8.34, 16.57], [1.33, 5.95, 17.0], [5.39, 4.78, 17.74], [2.44, 6.4, 19.3], [1.35, 10.0, 6.94], [5.41, 9.84, 8.28], [1.35, 13.6, 9.15], [0.0, 11.22, 9.52], [1.35, 12.27, 10.69], [5.41, 13.36, 11.7], [1.35, 10.89, 12.02], [0.0, 9.82, 13.11], [1.38, 13.67, 14.2], [5.41, 11.26, 14.54], [1.45, 12.26, 15.57], [0.01, 13.32, 16.54], [1.26, 10.85, 16.99], [5.37, 9.65, 17.95], [2.4, 11.88, 19.21], [4.05, 0.17, 6.94], [2.7, 0.02, 8.28], [4.06, 3.78, 9.15], [2.71, 1.4, 9.52], [4.06, 2.44, 10.69], [2.7, 3.53, 11.7], [4.06, 1.07, 12.02], [2.71, 0.0, 13.11], [4.07, 3.85, 14.16], [2.7, 1.38, 14.4], [3.92, 2.44, 15.48], [2.72, 3.55, 16.56], [3.98, 1.06, 16.91], [2.68, 0.01, 17.91], [5.13, 1.78, 19.2], [4.05, 5.08, 6.94], [2.7, 4.93, 8.28], [4.06, 8.69, 9.15], [2.71, 6.31, 9.52], [4.06, 7.35, 10.69], [2.7, 8.44, 11.7], [4.06, 5.98, 12.02], [2.71, 4.91, 13.11], [4.05, 8.76, 14.18], [2.71, 6.27, 14.48], [3.93, 7.4, 15.56], [2.71, 8.44, 16.8], [4.09, 5.98, 17.0], [2.72, 4.84, 18.04], [5.1, 7.8, 19.18], [4.05, 10.0, 6.94], [2.7, 9.84, 8.28], [4.06, 13.6, 9.15], [2.71, 11.22, 9.52], [4.06, 12.27, 10.69], [2.7, 13.36, 11.7], [4.06, 10.89, 12.02], [2.71, 9.82, 13.11], [4.04, 13.68, 14.2], [2.71, 11.17, 14.48], [3.96, 12.27, 15.57], [2.7, 13.26, 16.81], [4.12, 10.9, 17.04], [2.67, 10.03, 18.16], [5.09, 13.28, 19.23], [0.56, 12.03, 31.46], [5.07, 13.5, 31.46], [4.17, 12.03, 29.97], [0.56, 12.03, 28.33], [5.07, 13.51, 28.33], [4.17, 12.03, 26.73], [0.57, 12.03, 25.12], [5.07, 13.51, 25.12], [4.17, 12.04, 23.53], [0.56, 12.03, 21.91], [5.07, 13.49, 21.96], [4.09, 11.97, 20.28], [0.56, 0.24, 31.46], [5.07, 1.72, 31.46], [4.17, 0.24, 29.97], [0.56, 0.24, 28.33], [5.07, 1.72, 28.33], [4.17, 0.24, 26.73], [0.57, 0.25, 25.12], [5.07, 1.72, 25.12], [4.17, 0.25, 23.5], [0.57, 0.23, 21.87], [5.08, 1.72, 21.94], [4.24, 0.21, 20.3], [3.27, 13.51, 31.46], [2.37, 0.24, 31.46], [1.46, 13.5, 29.97], [3.27, 13.51, 28.33], [2.37, 0.24, 28.33], [1.47, 13.51, 26.73], [3.27, 13.51, 25.12], [2.36, 0.24, 25.12], [1.47, 13.52, 23.51], [3.27, 13.49, 21.89], [2.36, 0.23, 21.88], [1.45, 13.42, 20.26], [0.56, 3.19, 31.46], [5.07, 4.66, 31.46], [4.17, 3.19, 29.97], [0.56, 3.19, 28.33], [5.07, 4.66, 28.33], [4.17, 3.19, 26.73], [0.57, 3.19, 25.12], [5.07, 4.67, 25.12], [4.18, 3.19, 23.5], [0.58, 3.19, 21.86], [5.08, 4.67, 21.87], [4.16, 3.18, 20.22], [3.27, 1.72, 31.46], [2.37, 3.19, 31.46], [1.46, 1.72, 29.97], [3.27, 1.72, 28.33], [2.37, 3.19, 28.33], [1.47, 1.72, 26.73], [3.27, 1.72, 25.12], [2.36, 3.19, 25.12], [1.47, 1.72, 23.5], [3.28, 1.72, 21.85], [2.38, 3.19, 21.93], [1.44, 1.72, 20.23], [0.56, 6.14, 31.46], [5.07, 7.61, 31.46], [4.17, 6.14, 29.97], [0.56, 6.14, 28.33], [5.07, 7.61, 28.33], [4.17, 6.14, 26.73], [0.57, 6.14, 25.12], [5.07, 7.61, 25.12], [4.18, 6.13, 23.51], [0.57, 6.16, 21.88], [5.07, 7.62, 21.98], [4.17, 6.22, 20.28], [3.27, 4.66, 31.46], [2.37, 6.14, 31.46], [1.46, 4.66, 29.97], [3.27, 4.66, 28.33], [2.37, 6.14, 28.33], [1.47, 4.67, 26.73], [3.27, 4.67, 25.12], [2.36, 6.14, 25.12], [1.47, 4.66, 23.5], [3.28, 4.68, 21.87], [2.37, 6.15, 21.98], [1.55, 4.72, 20.31], [0.56, 9.08, 31.46], [5.07, 10.56, 31.46], [4.17, 9.08, 29.97], [0.56, 9.09, 28.33], [5.07, 10.56, 28.33], [4.17, 9.09, 26.73], [0.57, 9.09, 25.12], [5.07, 10.56, 25.12], [4.16, 9.09, 23.53], [0.54, 9.09, 21.95], [5.05, 10.56, 21.94], [4.18, 9.07, 20.39], [3.27, 7.61, 31.46], [2.37, 9.08, 31.46], [1.46, 7.61, 29.97], [3.27, 7.61, 28.33], [2.37, 9.09, 28.33], [1.47, 7.61, 26.73], [3.27, 7.61, 25.12], [2.36, 9.09, 25.12], [1.46, 7.61, 23.53], [3.27, 7.61, 21.92], [2.35, 9.08, 21.95], [1.39, 7.68, 20.25], [3.27, 10.56, 31.46], [2.37, 12.03, 31.46], [1.46, 10.56, 29.97], [3.27, 10.56, 28.33], [2.37, 12.03, 28.33], [1.47, 10.56, 26.73], [3.27, 10.56, 25.12], [2.36, 12.03, 25.12], [1.46, 10.56, 23.53], [3.25, 10.56, 21.95], [2.36, 12.03, 21.99], [1.48, 10.57, 20.42]], "relaxed_positions_A": [[1.35, 0.17, 6.94], [5.41, 0.02, 8.28], [1.35, 3.78, 9.15], [0.0, 1.4, 9.52], [1.35, 2.44, 10.69], [5.41, 3.53, 11.7], [1.35, 1.07, 12.02], [0.0, 0.0, 13.11], [1.36, 3.85, 14.16], [0.0, 1.44, 14.51], [1.5, 2.46, 15.51], [5.39, 3.33, 16.65], [1.42, 1.09, 16.92], [5.38, 0.11, 17.98], [2.27, 3.21, 19.17], [1.35, 5.08, 6.94], [5.41, 4.93, 8.28], [1.35, 8.69, 9.15], [0.0, 6.31, 9.52], [1.35, 7.35, 10.69], [5.41, 8.44, 11.7], [1.35, 5.98, 12.02], [0.0, 4.91, 13.11], [1.37, 8.77, 14.19], [0.01, 6.36, 14.54], [1.51, 7.38, 15.58], [0.04, 8.29, 16.58], [1.37, 5.89, 16.92], [5.39, 4.79, 17.79], [2.39, 6.37, 19.28], [1.35, 10.0, 6.94], [5.41, 9.84, 8.28], [1.35, 13.6, 9.15], [0.0, 11.22, 9.52], [1.35, 12.27, 10.69], [5.41, 13.36, 11.7], [1.35, 10.89, 12.02], [0.0, 9.82, 13.11], [1.38, 13.68, 14.19], [5.39, 11.26, 14.52], [1.45, 12.26, 15.57], [-0.0, 13.32, 16.55], [1.22, 10.81, 16.91], [5.35, 9.61, 17.96], [2.34, 11.9, 19.21], [4.05, 0.17, 6.94], [2.7, 0.02, 8.28], [4.06, 3.78, 9.15], [2.71, 1.4, 9.52], [4.06, 2.44, 10.69], [2.7, 3.53, 11.7], [4.06, 1.07, 12.02], [2.71, 0.0, 13.11], [4.06, 3.85, 14.14], [2.7, 1.38, 14.39], [3.92, 2.45, 15.49], [2.74, 3.57, 16.58], [4.0, 1.02, 16.85], [2.69, -0.01, 17.9], [5.08, 1.76, 19.19], [4.05, 5.08, 6.94], [2.7, 4.93, 8.28], [4.06, 8.69, 9.15], [2.71, 6.31, 9.52], [4.06, 7.35, 10.69], [2.7, 8.44, 11.7], [4.06, 5.98, 12.02], [2.71, 4.91, 13.11], [4.05, 8.77, 14.19], [2.73, 6.28, 14.45], [3.93, 7.39, 15.58], [2.7, 8.46, 16.8], [4.07, 5.96, 16.95], [2.75, 4.87, 18.05], [5.04, 7.78, 19.18], [4.05, 10.0, 6.94], [2.7, 9.84, 8.28], [4.06, 13.6, 9.15], [2.71, 11.22, 9.52], [4.06, 12.27, 10.69], [2.7, 13.36, 11.7], [4.06, 10.89, 12.02], [2.71, 9.82, 13.11], [4.03, 13.68, 14.2], [2.7, 11.18, 14.47], [3.95, 12.26, 15.59], [2.68, 13.23, 16.83], [4.09, 10.86, 17.05], [2.59, 10.06, 18.15], [4.96, 13.35, 19.23], [0.5, 12.05, 31.51], [5.02, 13.52, 31.51], [4.11, 12.04, 30.01], [0.51, 12.05, 28.38], [5.01, 13.52, 28.38], [4.11, 12.05, 26.78], [0.51, 12.05, 25.16], [5.01, 13.52, 25.16], [4.11, 12.05, 23.57], [0.5, 12.05, 21.93], [5.01, 13.51, 22.0], [4.02, 12.03, 20.32], [0.5, 0.26, 31.51], [5.02, 1.73, 31.51], [4.11, 0.26, 30.01], [0.51, 0.26, 28.38], [5.01, 1.73, 28.38], [4.11, 0.26, 26.78], [0.51, 0.26, 25.16], [5.01, 1.73, 25.16], [4.11, 0.26, 23.55], [0.51, 0.25, 21.9], [5.02, 1.73, 21.98], [4.17, 0.24, 20.37], [3.21, 13.52, 31.51], [2.31, 0.26, 31.51], [1.41, 13.52, 30.01], [3.21, 13.52, 28.38], [2.31, 0.26, 28.38], [1.41, 13.52, 26.78], [3.21, 13.52, 25.16], [2.31, 0.26, 25.16], [1.41, 13.53, 23.56], [3.21, 13.51, 21.92], [2.3, 0.25, 21.89], [1.38, 13.43, 20.28], [0.5, 3.2, 31.51], [5.02, 4.68, 31.51], [4.11, 3.2, 30.01], [0.51, 3.2, 28.38], [5.01, 4.68, 28.38], [4.11, 3.21, 26.78], [0.51, 3.21, 25.16], [5.01, 4.68, 25.16], [4.12, 3.21, 23.55], [0.51, 3.2, 21.89], [5.01, 4.68, 21.89], [4.09, 3.16, 20.24], [3.21, 1.73, 31.51], [2.31, 3.2, 31.51], [1.41, 1.73, 30.01], [3.21, 1.73, 28.38], [2.31, 3.2, 28.38], [1.41, 1.73, 26.78], [3.21, 1.73, 25.16], [2.31, 3.21, 25.16], [1.42, 1.73, 23.54], [3.22, 1.74, 21.89], [2.31, 3.21, 21.97], [1.39, 1.78, 20.29], [0.5, 6.15, 31.51], [5.02, 7.62, 31.51], [4.11, 6.15, 30.01], [0.51, 6.15, 28.38], [5.01, 7.63, 28.38], [4.11, 6.15, 26.78], [0.51, 6.15, 25.16], [5.01, 7.63, 25.16], [4.12, 6.14, 23.56], [0.51, 6.17, 21.92], [5.01, 7.63, 22.01], [4.12, 6.23, 20.32], [3.21, 4.68, 31.51], [2.31, 6.15, 31.51], [1.41, 4.68, 30.01], [3.21, 4.68, 28.38], [2.31, 6.15, 28.38], [1.41, 4.68, 26.78], [3.21, 4.68, 25.16], [2.31, 6.15, 25.16], [1.4, 4.68, 23.55], [3.22, 4.69, 21.9], [2.31, 6.16, 22.0], [1.46, 4.73, 20.37], [0.5, 9.1, 31.51], [5.02, 10.57, 31.51], [4.11, 9.1, 30.01], [0.51, 9.1, 28.38], [5.01, 10.57, 28.38], [4.11, 9.1, 26.78], [0.51, 9.1, 25.16], [5.01, 10.57, 25.16], [4.1, 9.1, 23.57], [0.49, 9.1, 21.96], [4.99, 10.58, 21.96], [4.13, 9.09, 20.4], [3.21, 7.62, 31.51], [2.31, 9.1, 31.51], [1.41, 7.62, 30.01], [3.21, 7.63, 28.38], [2.31, 9.1, 28.38], [1.41, 7.63, 26.78], [3.21, 7.63, 25.16], [2.31, 9.1, 25.16], [1.41, 7.63, 23.57], [3.22, 7.62, 21.94], [2.29, 9.09, 21.96], [1.34, 7.66, 20.28], [3.21, 10.57, 31.51], [2.31, 12.04, 31.51], [1.41, 10.57, 30.01], [3.21, 10.57, 28.38], [2.31, 12.05, 28.38], [1.41, 10.57, 26.78], [3.21, 10.57, 25.16], [2.31, 12.05, 25.16], [1.4, 10.57, 23.57], [3.19, 10.57, 21.97], [2.3, 12.05, 22.01], [1.43, 10.56, 20.43]], "largest_force_eV_per_A": 0.06}, "notes_on_the_results": {"warnings": ["The joined cell has rearranged, moving an atom of O in MoO₂ by 2.6 Å, and another search could end elsewhere.", "The crystals have begun to react or mix, and the values include that. These atoms have lost at least half of their shortest bonds to their own crystal, and are bonded to the other: 6 O of MoO₂ (from Mo to Ti)."]}, "run_times": ["structure search with the learned potential PET-MAD and D3 (210 atoms): 487 s on 16 vCPUs (AMD EPYC).", "r²SCAN+rVV10 relaxation of a slab in our DFT code, 3 runs (90 to 210 atoms): 169 to 1,660 s each on 16 vCPUs (Intel Xeon).", "r²SCAN+rVV10 single point of a slab in our DFT code, 3 runs (90 to 210 atoms): 66 to 377 s each on 16 vCPUs (Intel Xeon)."]}